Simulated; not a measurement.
{"material": "amorphous SiO₂/largely crystalline HfO₂ with an oxide layer of 50% Tb and 50% Zr", "family": "dipole layers between amorphous silica and largely crystalline hafnia", "design": {"dopant": "Zr", "codopant": "Tb", "share": 50}, "added_cations_1e14_per_cm2": {"Tb": 3.63, "Zr": 3.63}, "method": "Learned potentials made this structure. NEP89 quenched the two films, and PET-MAD relaxed them, and then, with every mass set to 25 u, melted the middle of the stack at 5000 K, held it at 3200 K for 4.5 ps, cooled it to 1400 K in 9 ps and then to 100 K, and relaxed it. r²SCAN in our DFT code at 500 eV (PAW, Γ point, dipole correction) then relaxed it for up to 12 steps, towards 0.12 eV/Å. Atoms tagged 0 stayed where the potentials put them, and those tagged 2 moved as one body. The undoped stacks' and crystalline oxides' values were calculated beforehand in our DFT code, with the same PAW files. A threshold shift is the vacuum step of a blank, which is the same stack with a layer of HfO₂, less this stack's. The learned potential is poor for open 4f shells, so it melted Y in place of Tb, and only the DFT relaxation tells the two apart. There Tb is trivalent, with its 4f electrons held in the core, so their levels are left out of the gap.", "check_against_measurements": "This method missed its check: for six elements, differences between mean shifts were 0.32 V off, where 0.25 was allowed and predicting no change gives 0.44. That supports a large change's direction, and not its size. The other quantities are unchecked. No measured shift was compared for Tb. No measured shift was compared for Zr.", "limits": "There is no silicon channel, gate metal or fixed charge, and the layer was put at the interface by hand. The potentials have no explicit long-range electrostatics. PET-MAD's energies favour large dipoles more than r²SCAN's do, so it probably exaggerates differences between layers. The slab's free faces can set its gap. The melt's height is fixed by an assumed volume for each oxide, which the added thickness mostly repeats.", "note": "This is one small glass. Its step scatters from glass to glass by 0.6 to 1.2 V, depending on the layer, so only the mean of many is a prediction. A state's shares are as our DFT code divides it among the atoms, and another division would give other shares.", "caution": "Some of these results are doubtful; see the notes after them.", "zero_of_the_shifts": "The blank only adds HfO₂ to HfO₂, which should shift nothing, yet its vacuum step lies 0.26 ± 0.05 V from that of the stack with no layer, for an unknown cause. So the zero of these shifts is unsure by about that much, and those from the blank were mostly more negative than the measured ones.", "threshold_shift_of_all_cells_V": {"mean": -0.348, "standard_error": 0.06, "cells": 125, "mean_from_the_stack_with_no_layer": -0.085}, "r2SCAN": {"vacuum_step_hafnia_less_silica_eV": -0.818, "slab_gap_eV": 4.029, "highest_filled_state_shares": {"O": 0.95, "Si": 0.01, "Hf": 0.03, "Tb": 0.01, "Zr": 0.01}, "lowest_empty_state_shares": {"O": 0.38, "Si": 0.01, "Hf": 0.07, "Tb": 0.03, "Zr": 0.51}, "threshold_shift_V": -1.078, "largest_force_left_eV_per_angstrom": 0.793, "dopants": {"Tb": {"effective_coordination_number": 5.51, "oxygen_bond_angstrom": 2.313, "share_of_its_oxygens_on_Si": 0.41, "share_of_its_oxygens_on_Hf": 0.5}, "Zr": {"effective_coordination_number": 5.56, "oxygen_bond_angstrom": 2.106, "share_of_its_oxygens_on_Si": 0.24, "share_of_its_oxygens_on_Hf": 0.81}}, "Si_O_Si_bridges": 43, "oxygens_on_one_Si": 11, "O_O_bonds": 0}, "structure_from_the_learned_potentials": {"cell_angstrom": [10.5, 10.5, 29.0], "elements": "O O O O Si Si O Si Si Si Si O O Si O O O O Si O O O Si O O O Si Si O Si Si Si Si O O O O Si O O O Si O Si O O O O Si O O O O O O Si Si O Si O O O O O Si O O O O Si O O Hf O O O O O O O O O O O O O O Hf O Hf O Hf O O Hf O O O O O Hf Hf O Hf O O O O O Hf O Hf Hf Hf O Hf O Hf O Hf O O O O O O Hf Hf Hf O Hf O O O Hf Hf Hf O O O O Hf Hf O Tb Zr Zr Zr O O O O O O O O O Tb O O Tb O O O Tb Zr", "tags": "1110011010111111010010010010010001010111011110111000001101001110101001011121111211222112221122121211212122222221122212121212111222121121211211121111111111111111111111", "positions_angstrom": [[1.491, 3.818, 11.006], [3.232, 8.297, 14.918], [2.307, 7.478, 12.639], [1.158, 9.436, 7.281], [10.282, 9.322, 8.088], [7.801, 4.933, 11.468], [2.551, 10.097, 13.033], [3.871, 9.848, 6.596], [1.873, 3.715, 12.599], [7.702, 5.45, 6.547], [3.249, 9.869, 9.759], [4.695, 10.103, 10.465], [1.328, 6.309, 10.699], [2.199, 8.703, 13.787], [8.031, 2.258, 12.752], [0.812, 4.419, 13.633], [6.388, 6.367, 6.348], [2.615, 8.447, 10.126], [8.786, 3.986, 8.94], [4.925, 8.612, 6.426], [10.27, 4.565, 9.175], [4.45, 1.598, 8.917], [5.206, 7.167, 7.108], [8.612, 0.232, 10.843], [5.641, 7.363, 8.674], [8.546, 9.056, 5.508], [4.47, 1.908, 13.504], [4.771, 2.083, 7.404], [7.656, 3.997, 5.812], [1.16, 4.887, 9.882], [1.164, 9.407, 5.67], [3.706, 4.853, 8.004], [9.131, 0.048, 5.91], [4.869, 4.905, 9.154], [3.899, 6.18, 7.068], [7.991, 3.775, 10.322], [9.299, 10.493, 7.54], [7.234, 3.002, 14.023], [9.196, 5.581, 11.728], [2.031, 5.287, 16.424], [9.624, 7.906, 7.627], [9.785, 9.648, 11.138], [4.182, 6.611, 10.994], [7.572, 1.006, 11.789], [4.293, 1.786, 11.877], [0.422, 7.996, 5.261], [2.311, 0.506, 10.473], [6.594, 5.978, 10.908], [5.394, 6.264, 9.87], [3.931, 3.467, 7.172], [6.352, 2.299, 7.272], [4.395, 0.877, 6.36], [0.125, 0.099, 5.204], [2.744, 9.601, 5.411], [0.687, 8.485, 14.288], [1.748, 0.629, 12.019], [9.46, 7.758, 5.991], [0.269, 0.074, 12.025], [7.792, 2.586, 6.618], [8.871, 6.288, 5.771], [7.097, 4.564, 12.892], [6.948, 10.387, 12.765], [4.779, 5.59, 15.397], [8.246, 1.367, 5.628], [4.982, 1.21, 10.47], [8.867, 2.793, 7.829], [1.729, 2.084, 12.681], [2.251, 5.004, 8.702], [7.91, 5.144, 8.152], [2.637, 7.192, 11.077], [3.472, 9.816, 8.183], [10.455, 9.369, 9.668], [2.1, 2.579, 18.568], [0.897, 1.092, 19.019], [1.567, 9.455, 23.793], [7.611, 0.776, 18.139], [2.05, 10.097, 16.634], [2.197, 2.514, 16.599], [3.731, 7.339, 17.907], [6.81, 5.956, 23.796], [3.334, 9.399, 20.085], [3.568, 4.258, 18.19], [1.882, 7.704, 21.976], [9.625, 9.46, 23.744], [9.621, 5.964, 23.751], [0.482, 6.03, 19.737], [8.89, 2.494, 20.048], [5.662, 0.707, 23.365], [4.412, 4.214, 21.783], [8.254, 5.96, 22.274], [5.811, 9.326, 19.244], [4.744, 7.53, 19.657], [4.412, 0.707, 21.778], [7.137, 4.209, 21.98], [4.731, 7.633, 16.043], [7.136, 0.708, 21.98], [3.224, 6.021, 20.127], [4.368, 5.967, 23.741], [5.795, 5.868, 19.612], [8.324, 4.41, 17.862], [5.666, 4.208, 23.368], [4.926, 0.638, 19.727], [7.136, 7.709, 21.983], [4.836, 4.139, 19.781], [1.885, 0.707, 21.976], [9.664, 0.708, 21.79], [9.624, 2.458, 23.745], [6.81, 9.459, 23.796], [1.882, 4.211, 21.971], [3.0, 9.456, 22.26], [4.369, 9.459, 23.733], [9.493, 0.53, 19.579], [1.88, 9.759, 18.663], [0.419, 0.706, 23.371], [9.663, 4.211, 21.791], [5.661, 7.708, 23.369], [3.269, 2.561, 20.213], [0.42, 4.207, 23.372], [8.861, 7.393, 17.861], [0.417, 7.705, 23.374], [8.361, 9.341, 20.089], [1.566, 5.953, 23.794], [1.105, 7.844, 18.09], [1.566, 2.46, 23.787], [6.474, 7.306, 17.126], [9.7, 2.334, 16.566], [7.85, 2.392, 16.863], [3.002, 5.958, 22.263], [8.252, 9.458, 22.272], [4.369, 2.459, 23.732], [9.535, 4.437, 19.64], [6.81, 2.458, 23.792], [9.67, 9.781, 17.942], [3.542, 0.786, 18.3], [8.254, 2.458, 22.271], [9.912, 7.758, 19.658], [3.001, 2.46, 22.258], [5.821, 2.42, 19.643], [8.52, 6.04, 20.214], [9.664, 7.705, 21.79], [0.738, 4.03, 18.449], [2.056, 5.978, 18.377], [3.697, 0.767, 16.148], [4.411, 7.707, 21.78], [10.391, 6.678, 13.018], [7.512, 9.219, 17.846], [7.95, 5.965, 16.629], [6.557, 9.81, 14.596], [5.27, 9.703, 16.396], [0.488, 9.415, 20.132], [4.946, 2.422, 16.66], [7.286, 1.609, 15.084], [7.694, 4.016, 15.304], [9.576, 6.264, 15.476], [3.315, 4.445, 12.847], [5.567, 3.079, 13.824], [6.516, 1.575, 10.673], [5.112, 5.588, 13.214], [4.805, 0.509, 14.282], [3.308, 2.345, 14.566], [0.345, 4.012, 15.81], [5.897, 7.876, 14.325], [9.51, 8.31, 11.933], [8.095, 9.273, 15.855], [10.313, 8.53, 16.286], [3.77, 3.887, 16.048]]}, "structure_after_r2SCAN": {"cell_angstrom": [10.5, 10.5, 29.0], "elements": "O O O O Si Si O Si Si Si Si O O Si O O O O Si O O O Si O O O Si Si O Si Si Si Si O O O O Si O O O Si O Si O O O O Si O O O O O O Si Si O Si O O O O O Si O O O O Si O O Hf O O O O O O O O O O O O O O Hf O Hf O Hf O O Hf O O O O O Hf Hf O Hf O O O O O Hf O Hf Hf Hf O Hf O Hf O Hf O O O O O O Hf Hf Hf O Hf O O O Hf Hf Hf O O O O Hf Hf O Tb Zr Zr Zr O O O O O O O O O Tb O O Tb O O O Tb Zr", "tags": "1110011010111111010010010010010001010111011110111000001101001110101001011121111211222112221122121211212122222221122212121212111222121121211211121111111111111111111111", "positions_angstrom": [[1.693, 3.88, 11.019], [3.465, 8.67, 14.799], [2.734, 7.376, 12.643], [1.158, 9.436, 7.281], [10.282, 9.322, 8.088], [7.801, 4.874, 11.422], [2.67, 10.049, 12.774], [3.871, 9.848, 6.596], [1.737, 3.606, 12.621], [7.702, 5.45, 6.547], [3.215, 9.848, 9.745], [4.662, 10.078, 10.452], [1.337, 6.317, 10.748], [2.4, 8.692, 13.614], [7.992, 2.211, 12.691], [0.593, 4.3, 13.523], [6.388, 6.367, 6.348], [2.646, 8.396, 10.114], [8.786, 3.986, 8.94], [4.925, 8.612, 6.426], [10.288, 4.518, 9.229], [4.45, 1.598, 8.917], [5.206, 7.167, 7.108], [8.809, 0.349, 10.714], [5.641, 7.363, 8.674], [8.546, 9.056, 5.508], [4.538, 1.708, 13.295], [4.771, 2.083, 7.404], [7.656, 3.997, 5.812], [1.185, 4.887, 9.91], [1.164, 9.407, 5.67], [3.706, 4.853, 8.004], [9.131, 0.048, 5.91], [4.948, 4.85, 9.066], [3.899, 6.18, 7.068], [7.934, 3.711, 10.274], [9.299, 10.493, 7.54], [7.179, 2.928, 13.976], [9.219, 5.496, 11.571], [1.811, 5.352, 16.11], [9.624, 7.906, 7.627], [9.759, 9.573, 11.094], [4.181, 6.437, 10.867], [7.682, 0.981, 11.66], [4.279, 1.833, 11.697], [0.422, 7.996, 5.261], [2.21, 0.472, 10.358], [6.608, 5.942, 10.87], [5.445, 6.202, 9.799], [3.931, 3.467, 7.172], [6.352, 2.299, 7.272], [4.395, 0.877, 6.36], [0.125, 0.099, 5.204], [2.744, 9.601, 5.411], [0.896, 8.383, 14.043], [1.689, 0.545, 11.915], [9.46, 7.758, 5.991], [0.288, -0.168, 12.082], [7.792, 2.586, 6.618], [8.871, 6.288, 5.771], [7.083, 4.507, 12.828], [7.21, 10.22, 12.522], [4.655, 5.526, 15.164], [8.246, 1.367, 5.628], [5.02, 1.164, 10.392], [8.867, 2.793, 7.829], [1.524, 2.003, 12.536], [2.251, 5.004, 8.702], [7.91, 5.144, 8.152], [2.71, 7.14, 11.048], [3.472, 9.816, 8.183], [10.489, 9.29, 9.657], [2.432, 2.421, 18.055], [1.204, 1.001, 18.688], [1.824, 9.357, 23.387], [7.016, 0.674, 17.891], [2.056, 10.081, 16.368], [1.934, 2.671, 16.108], [3.743, 7.357, 17.563], [7.066, 5.859, 23.389], [3.47, 9.152, 19.755], [3.611, 4.258, 17.708], [2.138, 7.607, 21.57], [9.882, 9.362, 23.337], [9.878, 5.866, 23.344], [0.649, 5.936, 19.345], [9.003, 2.378, 19.654], [5.919, 0.61, 22.958], [4.669, 4.117, 21.377], [8.511, 5.863, 21.868], [5.942, 9.2, 18.977], [4.868, 7.525, 19.304], [4.668, 0.61, 21.372], [7.394, 4.112, 21.574], [4.789, 7.446, 15.804], [7.393, 0.611, 21.573], [3.422, 5.886, 19.744], [4.624, 5.869, 23.335], [5.957, 5.86, 19.112], [8.696, 4.491, 17.494], [5.923, 4.111, 22.961], [5.372, 0.773, 19.209], [7.393, 7.611, 21.576], [4.905, 4.232, 19.308], [2.142, 0.61, 21.57], [9.921, 0.611, 21.383], [9.88, 2.361, 23.338], [7.067, 9.361, 23.39], [2.139, 4.113, 21.564], [3.256, 9.359, 21.854], [4.626, 9.362, 23.327], [9.803, 0.48, 19.197], [2.109, 9.617, 18.372], [0.676, 0.609, 22.964], [9.92, 4.113, 21.384], [5.918, 7.61, 22.962], [3.61, 2.412, 19.746], [0.677, 4.11, 22.965], [8.955, 7.43, 17.527], [0.674, 7.608, 22.968], [8.553, 9.294, 19.688], [1.823, 5.856, 23.388], [1.132, 7.825, 17.75], [1.823, 2.363, 23.381], [6.504, 7.246, 16.815], [9.499, 2.141, 16.721], [7.656, 2.387, 16.862], [3.259, 5.861, 21.856], [8.509, 9.361, 21.866], [4.626, 2.362, 23.326], [9.769, 4.306, 19.289], [7.067, 2.361, 23.385], [9.518, 10.023, 17.455], [3.82, 0.512, 17.936], [8.511, 2.361, 21.864], [10.033, 7.632, 19.289], [3.258, 2.362, 21.852], [6.086, 2.662, 18.886], [8.726, 5.935, 19.823], [9.921, 7.608, 21.384], [0.99, 3.796, 18.279], [2.153, 5.892, 17.986], [3.865, 0.352, 15.779], [4.668, 7.609, 21.374], [10.314, 6.602, 12.99], [7.535, 9.2, 17.524], [8.034, 5.996, 16.346], [6.676, 9.491, 14.242], [5.522, 9.528, 16.095], [0.594, 9.361, 19.689], [4.632, 2.26, 16.318], [7.247, 1.6, 15.037], [7.617, 3.984, 15.234], [9.514, 6.33, 15.092], [3.158, 4.176, 13.206], [5.496, 2.986, 13.718], [6.563, 1.46, 10.578], [5.126, 5.588, 13.03], [5.077, 0.317, 13.895], [3.27, 1.821, 14.278], [0.107, 3.906, 15.784], [5.896, 7.583, 13.957], [9.373, 8.235, 11.837], [8.177, 9.086, 15.47], [10.405, 8.628, 16.001], [3.561, 3.701, 15.428]]}, "notes_on_the_results": {"known_limit": "Where our DFT code holds a lanthanide's 4f shell in the core, it uses pslibrary's PAW files with an added f projector. That projector was set by agreement with VASP, so a repeat in VASP isn't wholly independent. "}, "run_times": ["melt and quench of 2 cells with the learned potential PET-MAD, 64 runs (166 atoms): 2,493 to 5,575 s each on 4 vCPUs (AMD EPYC, Intel Xeon).", "r²SCAN relaxation in our DFT code, 127 runs (166 atoms): 112 to 939 s each on 16 vCPUs (AMD EPYC, Intel Xeon).", "HSE06 single point in our DFT code, 4 runs (166 atoms): 434 to 899 s each on 16 vCPUs (AMD EPYC, Intel Xeon)."]}